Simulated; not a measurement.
{"material": "HfO2 with N on 3.12% of the anion sites and compensating vacancies on 1.56% of the O sites, as a (001) film at +2% biaxial strain", "series": ["Fluorite oxides with 2 N on anion sites and 1 anion vacancy, in a cell of 32 formula units, as a (001) film at +2% strain: the host changes", "HfO2 with 2 N on anion sites and 1 anion vacancy, in a cell of 32 formula units, as a (001) film: the strain changes"], "method": "Plane-wave PAW DFT in our DFT code, with static nuclei, in a neutral periodic cell of 32 formula units, Hf32O61N2. Structures were searched with the learned potential PET-MAD, which also proposed the steps, and relaxed on r²SCAN+rVV10's forces at the k-point (¼, ¼, ¼). Values in r²SCAN, PBEsol and LDA are each relaxed again in that functional, on its own lattice, and HSE06's are single points on the r²SCAN+rVV10 structures. Energies, gaps and charges are taken on four k-points that include Γ, after a search for lower electronic states, which also tries spin in the main method, and in the others if the gap is narrow. A gap is between the last filled and the first empty level there, a defect's included. The smooth cutoff is centred at 570 eV, or 510 eV in HSE06. The film is a bulk cell with no surfaces, whose plane is held at this strain from the same composition's stress-free polar phase (positive is tensile). It can stretch and shear out of that plane. The polar phase's long axis is a, its polar and spacer layers alternate along b, and its polar axis is c. Space groups are those of the pure oxides. The starting state was tested for a plateau by relaxing its atoms further, towards 0.001 eV/Å, and then its cell if they moved, and any fall of over 0.5 meV per formula unit was kept. The reversed states and any minimum on a route weren't tested so. Coordinations are Hoppe's effective ones, with their weighted bond lengths. The dopants' and vacancies' sites aren't searched again in the reversed state, so it can differ in energy. Uniform reversal is a climbing elastic band on which the rows of anions along c are held in step, as is the ions' net shift along a and b. The atoms are otherwise free. A barrier is its top over the starting state. That top wasn't tested for a second unstable direction, so a lower way may lie beside it. The polarisation is half the charge that a reversal moves along c, by Berry phases. Those phases, and the images' and the reversed state's energies, are at (¼, ¼, ¼). The steepest slope is the field along c at which the band's own path would run downhill throughout. Nothing is relaxed in a field, so it only estimates the intrinsic coercive field. Real films switch by nuclei and moving walls, at lower fields. The free path holds no atoms, and its barrier depends on the cell's size. It was searched with PET-MAD, on which its way between the saddles rests. The other methods have only the saddle that is highest in the main one.", "known_errors": ["The checks against measurements give mean differences, for r²SCAN+rVV10 unless another method is named. Our marks were set beforehand. A value's is in brackets, and changes between compositions or stresses have to be within 50% of their size, with 80% going the right way.", "The polarisation by the tetragonal route, against spontaneous ones inferred from Y-doped HfO2 films: 12% off on 3 values (mark 20%). This met our marks.", "That polarisation, against √3 times the remanent one of (111) HfO2 films with Ce, Y or Zr: 2.1 times as large on 5 values (mark 20%); the changes are 46% off; 2 of 2 go the right way. This missed our marks. A remanent value counts only the part of a film that is polar and switches.", "The steepest slope of a uniform reversal's energy against its polarisation, on the route where it's least, against the coercive fields along c of (111) HfO2 films with Ce, Y or Zr: 7.7 times as large on 5 values (mark 50%). This missed our marks. Films switch by nuclei and moving walls.", "Barriers have no measured values. Other dopants weren't checked, nor the effects of vacancies or strain.", "VASP's r²SCAN+rVV10 differs by 4% on 22 barriers (of 74 meV per formula unit on average).", "In undoped crystals, on 24 barriers (of 106 meV per formula unit on average), the differences from the RPA are 5% for r²SCAN+rVV10, 7% for r²SCAN, 5% for PBEsol, 9% for LDA and 12% for HSE06.", "The free path is searched twice, the second time harder, and the lower sound one is kept. ", "Our DFT code warns that the Berry phases' mesh is coarse, but 2×2×4 k-points changed 15 polarisations by 0.3% at most.", "Another quasi-random arrangement of the dopants changed 48 uniform barriers by 11% on average, and 37 meV per formula unit at most."], "doubts": ["Some of these results are doubtful; see the notes after them."], "starting_state": {"r²SCAN+rVV10": {"a_b_c_A": [5.332, 5.12, 5.005], "angles_deg": [90.2, 89.8, 90.0], "volume_per_cation_site_A3": 34.16, "by_element": {"Hf": {"coordination": 6.6, "bond_A": 2.144, "bader_charge_e": 2.72}, "O": {"coordination": 3.4, "bond_A": 2.145, "bader_charge_e": -1.37}, "N": {"coordination": 3.8, "bond_A": 2.133, "bader_charge_e": -1.74}}, "mean_anion_shifts_from_fluorite_A": {"tetragonal_along_a": 0.359, "polar_along_c": 0.255, "antipolar_along_c": 0.26}, "mean_stress_in_the_plane_GPa": 8.8}, "gap_eV": {"r²SCAN+rVV10": 3.61, "HSE06": 4.59}}, "uniform_reversal": {"by the tetragonal structure": {"motion": "The threefold oxygens go back through their fluorite sites, and the same layers end polar.", "barrier_meV_per_formula_unit": null, "polarisation_uC_per_cm2": {"r²SCAN+rVV10": 43.2, "r²SCAN": 40.8, "PBEsol": 43.8, "LDA": 47.0}, "reversed_state's_energy_meV_per_formula_unit": {"r²SCAN+rVV10": 11.8, "r²SCAN": 10.4, "PBEsol": 10.7, "LDA": 12.4}, "no_field": "The r²SCAN+rVV10 band left this route.", "r²SCAN+rVV10": {"tetragonal_minimum": "none, so the band may pass by other structures", "note": "A structure on the way lies below both polar states, so they're only metastable against it.", "anions'_mean_travel_against_the_cations_A": 0.5, "effective_charge_of_an_anion_over_that_travel_e": -1.87, "images": {"charge_switched_uC_per_cm2": [0.0, 3.7, 7.9, 11.9, 15.5, 18.3, 24.5, 32.0, 39.8, 47.4, 46.5, 46.9, 47.8, 48.9, 50.3, 51.0, 50.9, 49.3, 46.1, 45.9, 45.9, 45.4, 44.0, 41.1, 64.0, 77.7, 86.4], "energy_meV_per_formula_unit": [0.0, 8.2, 18.1, 19.8, 10.9, -5.6, -1.2, -4.2, -28.4, -48.1, -11.6, 24.3, 50.5, 56.3, 57.3, 62.3, 62.3, 58.9, 57.3, 59.3, 59.3, 59.1, 32.3, -38.6, 16.0, 25.8, 11.8], "largest_force_left_eV_per_A": 0.08}}, "top": {"r²SCAN+rVV10": {"a_b_c_A": [5.332, 5.12, 5.024], "angles_deg": [90.3, 91.1, 90.0], "volume_per_cation_site_A3": 34.28, "by_element": {"Hf": {"coordination": 6.0, "bond_A": 2.115, "bader_charge_e": 2.72}, "O": {"coordination": 3.0, "bond_A": 2.115, "bader_charge_e": -1.37}, "N": {"coordination": 3.9, "bond_A": 2.147, "bader_charge_e": -1.79}}, "mean_anion_shifts_from_fluorite_A": {"tetragonal_along_a": 0.34, "polar_along_c": -0.039, "antipolar_along_c": -0.017}, "mean_stress_in_the_plane_GPa": 4.8}, "gap_eV": {"r²SCAN+rVV10": 3.99, "HSE06": 5.01}}}, "with the layers changing roles": {"motion": "The spacer layers turn polar as the polar ones turn into spacers. Halfway is the Pbcn structure, or the tetragonal one where the antipolar shift vanishes.", "barrier_meV_per_formula_unit": {"r²SCAN+rVV10": 29.7, "r²SCAN": 24.0, "PBEsol": 29.1, "LDA": 37.2, "HSE06": 27.1}, "polarisation_uC_per_cm2": {"r²SCAN+rVV10": 45.0, "r²SCAN": 42.2, "PBEsol": 45.6, "LDA": 49.1}, "steepest_slope_as_a_field_there_and_back_MV_per_cm": {"r²SCAN+rVV10": [31.7, 28.6], "r²SCAN": [30.8, 28.9], "PBEsol": [34.0, 30.2], "LDA": [39.0, 31.9]}, "reversed_state's_energy_meV_per_formula_unit": {"r²SCAN+rVV10": 22.8, "r²SCAN": 22.2, "PBEsol": 24.6, "LDA": 26.3}, "antipolar_shift_near_halfway_A": {"r²SCAN+rVV10": 0.27, "r²SCAN": 0.27, "PBEsol": 0.27, "LDA": 0.26}, "r²SCAN+rVV10": {"note": "A structure on the way lies below both polar states, so they're only metastable against it.", "anions'_mean_travel_against_the_cations_A": 0.515, "effective_charge_of_an_anion_over_that_travel_e": -1.89, "images": {"charge_switched_uC_per_cm2": [0.0, 5.5, 10.4, 14.9, 17.9, 24.2, 31.2, 37.8, 43.6, 46.5, 49.2, 55.0, 62.9, 71.3, 76.1, 81.4, 89.9], "energy_meV_per_formula_unit": [0.0, 11.4, 20.4, 13.4, -3.2, -1.9, -1.6, -18.5, -46.3, -63.3, -48.8, -14.7, 13.6, 17.6, 23.5, 29.7, 22.8], "largest_force_left_eV_per_A": 0.05}}, "top": {"r²SCAN+rVV10": {"a_b_c_A": [5.332, 5.12, 5.024], "angles_deg": [89.8, 92.1, 90.0], "volume_per_cation_site_A3": 34.26, "by_element": {"Hf": {"coordination": 6.3, "bond_A": 2.126, "bader_charge_e": 2.72}, "O": {"coordination": 3.3, "bond_A": 2.131, "bader_charge_e": -1.37}, "N": {"coordination": 3.0, "bond_A": 2.055, "bader_charge_e": -1.72}}, "mean_anion_shifts_from_fluorite_A": {"tetragonal_along_a": 0.382, "polar_along_c": -0.212, "antipolar_along_c": 0.262}, "mean_stress_in_the_plane_GPa": 5.7}, "gap_eV": {"r²SCAN+rVV10": 3.2, "HSE06": 4.11}}}, "across the cation planes": {"motion": "The threefold oxygens go on through a plane of cations, by the Pbcm structure. That moves charge the opposite way to the other two routes.", "barrier_meV_per_formula_unit": {"r²SCAN+rVV10": 187.4, "r²SCAN": 202.1, "PBEsol": 184.3, "LDA": 178.2, "HSE06": 217.7}, "polarisation_uC_per_cm2": {"r²SCAN+rVV10": 70.0, "r²SCAN": 71.6, "PBEsol": 69.4, "LDA": 68.1}, "steepest_slope_as_a_field_there_and_back_MV_per_cm": {"r²SCAN+rVV10": [19.0, 17.8], "r²SCAN": [20.2, 18.7], "PBEsol": [19.2, 17.9], "LDA": [19.3, 18.1]}, "reversed_state's_energy_meV_per_formula_unit": {"r²SCAN+rVV10": 20.1, "r²SCAN": 19.3, "PBEsol": 18.3, "LDA": 19.4}, "r²SCAN+rVV10": {"anions'_mean_travel_against_the_cations_A": 0.725, "effective_charge_of_an_anion_over_that_travel_e": -2.09, "images": {"charge_switched_uC_per_cm2": [0.0, 8.2, 18.7, 32.6, 51.0, 70.6, 90.6, 107.7, 121.9, 131.9, 140.0], "energy_meV_per_formula_unit": [0.0, 11.0, 46.3, 102.5, 163.6, 187.3, 164.4, 113.4, 60.1, 29.3, 20.1], "largest_force_left_eV_per_A": 0.07}}, "top": {"r²SCAN+rVV10": {"a_b_c_A": [5.332, 5.12, 4.874], "angles_deg": [89.5, 90.0, 90.0], "volume_per_cation_site_A3": 33.26, "by_element": {"Hf": {"coordination": 6.3, "bond_A": 2.138, "bader_charge_e": 2.71}, "O": {"coordination": 3.1, "bond_A": 2.13, "bader_charge_e": -1.36}, "N": {"coordination": 3.9, "bond_A": 2.11, "bader_charge_e": -1.7}}, "mean_anion_shifts_from_fluorite_A": {"tetragonal_along_a": 0.348, "polar_along_c": 0.604, "antipolar_along_c": 0.604}, "mean_stress_in_the_plane_GPa": 9.2}, "gap_eV": {"r²SCAN+rVV10": 2.95, "HSE06": 3.95}}}}, "easiest_uniform_route": {"r²SCAN+rVV10": "with the layers changing roles", "r²SCAN": "with the layers changing roles", "PBEsol": "with the layers changing roles", "LDA": "with the layers changing roles", "HSE06": "with the layers changing roles"}, "lowest_free_path_found": {"search": "PET-MAD relaxed 14 paths, towards 3 reversed states. The one that was kept, by its r²SCAN+rVV10 top, began as the route with the layers changing roles, taken as a moving front. It has 2 high summits in PET-MAD, of which r²SCAN+rVV10 refined 1.", "barrier_meV_per_formula_unit": {"r²SCAN+rVV10": 28.5, "r²SCAN": 23.4, "PBEsol": 28.0, "LDA": 35.5, "HSE06": 26.3}, "note": "Its rows of oxygen are in step at its top, as at a saddle of uniform reversal, though a single atom can lead the motion there.", "PET-MAD": {"deepest_well_on_the_way_under_both_polar_states_meV_per_formula_unit": 78}, "r²SCAN+rVV10": {"barrier_eV_per_cell": 0.91, "rows_of_oxygen_at_the_top": {"under a fifth of the way": 0, "on their way": 0, "over four fifths of the way": 16}}, "top": {"r²SCAN+rVV10": {"a_b_c_A": [5.332, 5.12, 5.022], "angles_deg": [89.7, 92.1, 90.0], "volume_per_cation_site_A3": 34.25, "by_element": {"Hf": {"coordination": 6.3, "bond_A": 2.126, "bader_charge_e": 2.72}, "O": {"coordination": 3.3, "bond_A": 2.131, "bader_charge_e": -1.37}, "N": {"coordination": 3.0, "bond_A": 2.061, "bader_charge_e": -1.72}}, "mean_anion_shifts_from_fluorite_A": {"tetragonal_along_a": 0.381, "polar_along_c": -0.214, "antipolar_along_c": 0.262}, "mean_stress_in_the_plane_GPa": 5.8}, "gap_eV": {"r²SCAN+rVV10": 3.21, "HSE06": 4.12}}}, "changes": {"from": "HfO2 with N on 3.12% of the anion sites and compensating vacancies on 1.56% of the O sites, as a (001) film at 0% biaxial strain", "the barrier to uniform reversal with the layers changing roles, in meV per formula unit": "Not compared, as the two cases' bands pass by different structures halfway.", "the barrier to uniform reversal across the cation planes, in meV per formula unit": {"r²SCAN+rVV10": 3.1, "r²SCAN": 7.0, "PBEsol": 2.4, "LDA": -2.3, "HSE06": 8.2, "methods_agree_on_the_sign": "no"}, "the barrier on the lowest free path found, in meV per formula unit": {"r²SCAN+rVV10": -15.0, "r²SCAN": -19.5, "PBEsol": -12.0, "LDA": -6.3, "HSE06": -16.9, "methods_agree_on_the_sign": "yes", "note": "The other case's record lists a doubt on this. The two paths lead to different reversed states, by different routes, which the methods can rank differently. The two paths differ in kind, as only one has its rows in step at its top."}, "the polarisation that reverses by the tetragonal structure, in μC/cm²": {"r²SCAN+rVV10": -6.8, "r²SCAN": -7.7, "PBEsol": -6.7, "LDA": -5.6, "methods_agree_on_the_sign": "yes"}, "the polarisation that reverses across the cation planes, in μC/cm²": {"r²SCAN+rVV10": 2.4, "r²SCAN": 3.1, "PBEsol": 2.2, "LDA": 1.0, "methods_agree_on_the_sign": "yes"}}, "r²SCAN+rVV10_structure_at_the_top_with_the_layers_changing_roles": {"cell_A": [[10.664, 0.0, 0.0], [0.0, 10.241, 0.0], [-0.376, 0.04, 10.041]], "fractional_positions": {"Hf": "0.0178 0.9889 0.0317; 0.0160 0.0064 0.5224; 0.9780 0.2603 0.2795; 0.9880 0.2581 0.7840; 0.0208 0.5043 0.0211; 0.0185 0.4925 0.5337; 0.9897 0.7605 0.2869; 0.9795 0.7629 0.7806; 0.2394 0.9941 0.2867; 0.2280 0.9896 0.7805; 0.2702 0.2498 0.0266; 0.2699 0.2568 0.5335; 0.2326 0.4880 0.2820; 0.2377 0.4887 0.7853; 0.2668 0.7626 0.0380; 0.2657 0.7450 0.5203; 0.5185 0.9898 0.0363; 0.5141 0.0088 0.5182; 0.4689 0.2507 0.2895; 0.4865 0.2568 0.7900; 0.5027 0.5248 0.0050; 0.5175 0.4928 0.5373; 0.4907 0.7582 0.2884; 0.4772 0.7676 0.7765; 0.7415 0.9868 0.2868; 0.7282 0.9851 0.7813; 0.7693 0.2368 0.0176; 0.7668 0.2566 0.5300; 0.7356 0.5001 0.2837; 0.7381 0.4864 0.7897; 0.7622 0.7432 0.0384; 0.7658 0.7454 0.5276", "O": "0.1872 0.0924 0.1079; 0.0734 0.0964 0.3504; 0.1813 0.0985 0.6088; 0.0724 0.0954 0.8630; 0.0940 0.3720 0.1609; 0.1378 0.3571 0.4095; 0.1121 0.3610 0.6622; 0.1406 0.3598 0.9113; 0.1849 0.5953 0.1057; 0.0791 0.5992 0.3661; 0.1854 0.5935 0.6127; 0.0754 0.5968 0.8525; 0.1147 0.8545 0.1576; 0.1403 0.8627 0.4102; 0.0877 0.8766 0.6615; 0.1370 0.8551 0.9068; 0.4429 0.1632 0.1020; 0.4351 0.1559 0.6180; 0.3211 0.1550 0.8543; 0.3592 0.3856 0.1611; 0.3856 0.3984 0.4121; 0.3651 0.3919 0.6623; 0.3862 0.3866 0.9095; 0.4302 0.6685 0.1117; 0.3235 0.6546 0.3485; 0.4333 0.6547 0.6042; 0.3338 0.6440 0.8741; 0.3662 0.8991 0.1612; 0.3931 0.8828 0.4133; 0.3359 0.8726 0.6630; 0.3851 0.8944 0.9091; 0.6856 0.0910 0.1132; 0.5815 0.0944 0.3524; 0.6838 0.0972 0.6069; 0.5775 0.0967 0.8685; 0.6336 0.3552 0.3917; 0.6142 0.3564 0.6623; 0.6330 0.3600 0.9253; 0.5784 0.6002 0.3731; 0.6868 0.5900 0.6138; 0.5716 0.5972 0.8396; 0.6145 0.8583 0.1628; 0.6428 0.8606 0.4124; 0.5883 0.8779 0.6609; 0.6343 0.8523 0.9106; 0.9358 0.1504 0.1046; 0.8291 0.1482 0.3675; 0.9335 0.1599 0.6088; 0.8241 0.1521 0.8463; 0.8226 0.3597 0.1679; 0.8903 0.3937 0.4077; 0.8614 0.3910 0.6595; 0.8903 0.3863 0.9121; 0.9312 0.6474 0.1168; 0.8279 0.6566 0.3571; 0.9349 0.6539 0.6074; 0.8248 0.6488 0.8657; 0.8638 0.8842 0.1609; 0.8920 0.8881 0.4123; 0.8389 0.8744 0.6631; 0.8864 0.8924 0.9088", "N": "0.3339 0.1479 0.3703; 0.6691 0.5792 0.1084"}}, "notes_on_the_results": {"doubts": ["In r²SCAN+rVV10 the band by the tetragonal structure doubles back, so its top (62.2 meV per formula unit) isn't counted as this route's barrier, and nor are the other methods'.", "In r²SCAN+rVV10 the band with the layers changing roles passes through a structure 63 meV per formula unit below both polar states. The barrier that is given counts from the start, and the climb out of that structure is larger.", "In PET-MAD the free path passes through a structure 78 meV per formula unit below both polar states. The barrier that is given counts from the start, and the climb out of that structure is larger."]}, "run_times": ["tighter r²SCAN+rVV10 relaxations of the phases in our DFT code, 6 runs (95 atoms): 64 to 257 s each on 8 vCPUs (AMD EPYC 9755, Intel Xeon).", "one route's r²SCAN+rVV10 relaxations and elastic bands in our DFT code, with starts and steps from PET-MAD, 4 runs (95 atoms): 1,264 to 5,950 s each on 8 vCPUs (AMD EPYC 9755).", "a search for paths with PET-MAD, and its r²SCAN+rVV10 saddles in our DFT code, 2 runs (95 atoms): 1,668 to 1,944 s each on 16 vCPUs (Intel Xeon 6975P-C).", "r²SCAN+rVV10 single points in our DFT code, with a search for lower electronic states and Bader charges (95 atoms): 2,497 s on 8 vCPUs (AMD EPYC 9755).", "the phases, bands and saddle relaxed again in r²SCAN, in our DFT code, with steps from PET-MAD (95 atoms): 5,220 s on 8 vCPUs (AMD EPYC 9755).", "tighter r²SCAN relaxations of the phases in our DFT code (95 atoms): 385 s on 8 vCPUs (AMD EPYC 9755).", "r²SCAN single points in our DFT code, with a search for lower electronic states (95 atoms): 1,326 s on 8 vCPUs (AMD EPYC 9755).", "the phases, bands and saddle relaxed again in PBEsol, in our DFT code, with steps from PET-MAD (95 atoms): 3,513 s on 8 vCPUs (AMD EPYC 9755).", "tighter PBEsol relaxations of the phases in our DFT code (95 atoms): 206 s on 8 vCPUs (AMD EPYC 9755).", "PBEsol single points in our DFT code, with a search for lower electronic states (95 atoms): 319 s on 8 vCPUs (AMD EPYC 9755).", "the phases, bands and saddle relaxed again in LDA, in our DFT code, with steps from PET-MAD (95 atoms): 5,638 s on 8 vCPUs (AMD EPYC 9755).", "tighter LDA relaxations of the phases in our DFT code (95 atoms): 219 s on 8 vCPUs (AMD EPYC 9755).", "LDA single points in our DFT code, with a search for lower electronic states (95 atoms): 238 s on 8 vCPUs (AMD EPYC 9755).", "HSE06 single points in our DFT code, with a search for lower electronic states (95 atoms): 81 s on one H100.", "r²SCAN+rVV10 single points in our DFT code, with a search for lower electronic states and Berry phases (95 atoms): 5,176 s on 8 vCPUs (AMD EPYC 9755).", "r²SCAN single points in our DFT code, with a search for lower electronic states and Berry phases (95 atoms): 4,608 s on 8 vCPUs (AMD EPYC 9755).", "PBEsol single points in our DFT code, with a search for lower electronic states and Berry phases (95 atoms): 1,261 s on 8 vCPUs (AMD EPYC 9755).", "LDA single points in our DFT code, with a search for lower electronic states and Berry phases (95 atoms): 1,281 s on 8 vCPUs (AMD EPYC 9755)."]}